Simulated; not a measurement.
{"material": "amorphous La₂Si₂O₇", "defect": "interstitial F", "method": "These results are calculated by density functional theory, in the hybrid HSE06 unless a key names another functional. The film is modelled by 6 periodic cells, with no surface, which were chosen from 8 for a low energy, a wide gap and few dangling bonds. First the learned potential PET-MAD-S 1.6 quenched them from the melt at about 70 K/ps, with springs to keep hot anions from pairing. r²SCAN then aged each by keeping whichever of over 100 local disturbances lowered it, and r²SCAN+rVV10 relaxed it to zero stress. Plain r²SCAN then relaxed its atoms once more. Each site is a random hollow of a cell. The film only relaxes about the defect, and isn't melted or annealed with it, so an impurity that was there during growth may be bonded otherwise. The search can move the defect by a bond or more, and to another place at each charge. Our plane-wave PAW DFT code relaxed each charge at fixed volume and spin, first in r²SCAN (500 eV) from distorted starts and from the neighbouring charges' structures, and then in HSE06 (450 eV) from the best of those, at Γ. Spin–orbit coupling and zero-point motion are left out. Charged cells have Kumagai and Oba's correction, and vertical levels that of Gake et al., both in our own code, with the film's dielectric constants from perturbation theory in r²SCAN, at Γ in one to three of its cells.", "known_error": "In our tests, mostly on vacancies, H and main-group guests in oxides and nitrides, a site's thermodynamic level in HSE06 moved by 0.05 eV in VASP at the same structures (root mean square), by 0.2 in a cell four times as large, and by 0.2 with 60% more starts, which moved a mean of six sites by 0.1. Most hardly moved, and a few by 1 eV or more. Those starts moved HSE06's vertical levels by 0.4 eV, and formation energies in both HSE06 and r²SCAN by 0.2, apart from two sites in Si₃N₄. Where we compared them, HSE06's gaps of such cells lay from about 1.5 eV under measured ones (SiO₂ and AlN) to about 1 over (Nb₂O₅), so whether a level near an edge is in a real film's gap isn't settled.", "check_against_measurements": "In HSE06, eleven vertical levels in amorphous oxides were 0.9 eV from measured absorption, photoemission and detrapping energies (root mean square), which misses our bar of 0.6, though an absorption also has the attraction that these leave out. The error in a change was 1.2 eV, against 2.1 for predicting none. HSE06's thermodynamic levels in two silicate glasses failed against redox potentials in melts: under 80% of pairs were in order, and changes were worse than predicting none. A melt compensates each charge and these cells don't, and the errors follow the defect's charge, by about 1 eV for each unit.", "definitions": "A level is the Fermi level at which two relaxed charges are equal in energy, whatever barrier lies between them. A vertical level keeps the atoms of its first charge, and has no attraction between electron and hole. Each method's edges are its own highest filled and lowest empty levels of the same cell with nothing added. They can be tail states, and they and the film's own traps can lie on the miscoordinated atoms that a fast quench leaves. U is the level at which a charge gains an electron less that at which it loses one. It is given only at sites where every carrier is on or beside the defect, so its mean needn't be the difference of the mean levels. A carrier counts as spread if under about half of it lies in a sphere of 15 atoms' volume. So small a cell can't hold a shallow, hydrogen-like state. A state with no unpaired electron is spin-restricted. Each method has its own state of each charge, which is the lowest that it found, except that one with a spread carrier has to be 0.7 eV lower to count, and one with a carrier trapped elsewhere 0.5 eV. Charges that weren't tried can be lower, as the film itself can trap further carriers. A bond is any contact within 0.45 Å of the covalent radii's sum that no third atom bridges at over 80°. Formation energies have the Fermi level at the method's own valence edge, and exchange atoms with F₂ molecules. They leave out what the glass itself gained, where undoing the defect shows a gain. An atom's spin or share is that in its Voronoi cell.", "charges_tried": ["0", "−1"], "site": "4 of 6", "place_angstrom": [0.71, 11.57, 1.43], "the_host_cells_atoms_by_number_of_bonds_in_r2scan": {"La": {"7": 9, "8": 11}, "O": {"2": 6, "3": 37, "4": 27}, "Si": {"4": 20}}, "structure_before_relaxing_made_from_the_r2scan_host": {"lattice_angstrom": [[11.594, 0.433, 0.045], [0.423, 11.785, 0.27], [0.039, 0.266, 11.547]], "positions_angstrom": {"La1": [11.69, 1.93, 10.13], "La2": [5.4, 6.69, 3.81], "La3": [5.54, 3.78, 9.03], "La4": [1.68, 7.11, 2.46], "La5": [2.42, 5.55, 10.55], "La6": [10.77, 10.12, 4.49], "La7": [8.14, 5.8, 6.64], "La8": [7.86, 1.91, 0.59], "La9": [6.94, 9.87, 1.71], "La10": [2.31, 8.51, 5.87], "La11": [8.22, 9.17, 9.61], "La12": [11.23, 7.42, 8.13], "La13": [4.3, 11.31, -0.35], "La14": [8.88, 5.69, 10.52], "La15": [5.72, 9.76, 6.34], "La16": [11.24, 1.86, 6.17], "La17": [9.52, 6.13, 2.95], "La18": [7.69, 0.69, 6.08], "La19": [2.5, 3.75, 3.77], "La20": [3.79, 1.37, 6.9], "O21": [11.83, 5.57, 4.06], "O22": [1.17, 5.06, 8.59], "O23": [5.04, 6.18, 0.65], "O24": [7.42, 1.89, 9.53], "O25": [5.51, 12.78, 9.32], "O26": [6.96, 2.61, 4.5], "O27": [6.04, 2.8, 6.89], "O28": [5.96, 5.86, 8.06], "O29": [0.39, 9.15, 11.38], "O30": [3.55, 8.46, 3.29], "O31": [6.94, 7.68, 5.48], "O32": [5.33, 1.5, 0.43], "O33": [8.02, 8.3, 3.1], "O34": [1.81, 0.94, 11.66], "O35": [9.4, 1.95, 4.73], "O36": [0.67, 3.67, 10.91], "O37": [2.05, 1.39, 5.09], "O38": [5.17, 3.83, 1.8], "O39": [0.91, 8.43, 4.11], "O40": [6.08, 4.99, 5.26], "O41": [8.93, 7.01, 8.53], "O42": [1.37, 4.0, 6.07], "O43": [10.89, 7.77, 1.8], "O44": [10.59, 5.49, 6.58], "O45": [0.71, 11.15, 8.43], "O46": [10.34, 11.55, 6.72], "O47": [8.82, 4.54, 4.57], "O48": [3.11, 2.29, 1.72], "O49": [8.54, 3.02, 2.39], "O50": [0.53, 2.5, 1.81], "O51": [6.31, 8.57, 8.31], "O52": [4.29, 7.69, 7.0], "O53": [1.46, 4.9, 1.29], "O54": [5.73, 9.53, 3.85], "O55": [9.49, 2.04, 7.83], "O56": [4.49, 10.74, 1.95], "O57": [4.0, 3.8, 10.99], "O58": [3.32, 5.77, 3.69], "O59": [3.26, 3.56, 8.01], "O60": [9.45, 9.68, 0.51], "O61": [6.91, 4.52, 11.41], "O62": [11.02, 10.83, 2.35], "O63": [8.01, 4.22, 8.55], "O64": [0.96, 11.17, 5.2], "O65": [8.16, 10.04, 5.28], "O66": [7.0, 11.34, 10.95], "O67": [2.44, 0.51, 9.03], "O68": [9.53, 3.19, 10.31], "O69": [7.12, 7.39, 10.9], "O70": [3.52, 10.73, 4.56], "O71": [10.12, 7.74, 10.82], "O72": [5.87, 11.94, 6.24], "O73": [5.31, 8.88, 0.04], "O74": [7.66, 11.35, 8.43], "O75": [1.63, 0.33, 2.7], "O76": [1.45, 7.59, 9.46], "O77": [4.32, 2.97, 4.97], "O78": [2.56, 7.76, 11.76], "O79": [3.18, 10.48, 7.41], "O80": [0.26, 9.03, 6.87], "O81": [9.88, 0.77, 11.46], "O82": [1.09, 6.57, 6.18], "O83": [2.54, 9.91, 10.04], "O84": [10.27, 9.83, 8.85], "O85": [8.49, 11.58, 1.96], "O86": [7.05, 5.7, 2.22], "O87": [4.61, 7.21, 9.77], "O88": [10.37, 4.9, 1.03], "O89": [0.79, 2.45, 7.99], "O90": [9.53, 7.72, 5.08], "Si91": [0.27, 3.86, 0.87], "Si92": [10.62, 8.49, 0.39], "Si93": [7.01, 12.23, 9.6], "Si94": [9.93, 11.14, 1.26], "Si95": [1.67, 3.8, 7.73], "Si96": [8.14, 8.49, 4.73], "Si97": [11.13, 10.62, 7.77], "Si98": [1.75, 8.6, 10.66], "Si99": [2.35, 10.9, 8.71], "Si100": [4.25, 9.9, 3.3], "Si101": [8.48, 3.08, 3.99], "Si102": [5.8, 3.42, 5.39], "Si103": [5.27, 7.3, 8.23], "Si104": [6.13, 5.0, 1.11], "Si105": [5.52, 7.63, 11.11], "Si106": [1.83, 0.02, 4.26], "Si107": [8.7, 2.83, 8.96], "Si108": [11.91, 5.7, 5.68], "Si109": [1.73, 1.4, 1.53], "Si110": [4.41, 2.76, 0.8], "F111": [0.71, 11.57, 1.43]}}, "gap_in_hse06_ev": 5.71, "gap_in_r2scan_ev": 4.49, "levels": [{"charges": "0/−1", "above_valence_edge_in_hse06_ev": 1.27, "below_conduction_edge_in_hse06_ev": 4.44, "above_valence_edge_in_r2scan_ev": 0.51, "notes_on_hse06": ["Here a carrier lies mainly on the film's atoms beyond the defect's first neighbours at charge 0, in a trap that the film has anyway or that the defect made."]}], "states_in_hse06": [{"charge": "0", "unpaired_electrons": 1, "carriers": "some trapped elsewhere in the film", "lowest_of_the_charges_tried_at_fermi_levels": "below 1.27 eV", "formation_energy_in_hse06_ev": -1.2, "formation_energy_in_r2scan_ev": -1.54, "bonds_of_the_added_F": "Si at 1.82, La at 2.43, La at 3.02 Å", "atoms_with_most_spin": [{"atom": "O39", "spin": 0.88, "from_the_added_atom_angstrom": 6.8, "bonds": "La at 2.37, La at 2.39, La at 2.39 Å"}], "other_minima": [{"uncorrected_energy_over_this_in_hse06_ev": 0.69, "unpaired_electrons": 1, "carriers": "on or beside the defect"}], "unpaired_electrons_tried_in_either_method": [1], "starts": {"HSE06": 3, "r²SCAN": 24}, "largest_force_ev_per_angstrom": 0.028, "relaxed_positions_of_atoms_that_moved_over_0.15_angstrom": {"La2": [5.58, 6.66, 3.84], "La6": [10.62, 10.41, 4.57], "La7": [8.18, 5.48, 6.76], "La8": [7.83, 1.8, 0.43], "La10": [2.33, 8.67, 5.93], "La15": [5.88, 9.74, 6.38], "La16": [11.08, 2.0, 6.14], "La18": [7.63, 0.86, 6.19], "O21": [11.96, 5.73, 4.01], "O24": [7.42, 1.82, 9.31], "O30": [2.92, 8.92, 3.3], "O31": [7.2, 7.57, 5.54], "O33": [7.78, 8.18, 3.08], "O35": [9.34, 1.66, 4.53], "O37": [1.94, 1.53, 5.1], "O39": [0.73, 8.37, 4.18], "O44": [10.58, 5.73, 6.41], "O46": [10.32, 11.68, 6.82], "O47": [9.02, 4.32, 4.43], "O49": [8.41, 2.82, 2.28], "O54": [5.39, 9.22, 3.97], "O55": [9.03, 2.82, 7.17], "O56": [4.6, 10.77, 2.05], "O58": [3.4, 5.93, 3.61], "O63": [7.85, 4.23, 8.78], "O65": [8.08, 10.06, 5.12], "O70": [3.61, 11.0, 4.64], "O74": [7.56, 11.2, 8.38], "O82": [1.17, 6.7, 6.15], "O89": [0.65, 2.5, 7.94], "O90": [9.74, 8.04, 4.72], "Si100": [4.09, 10.01, 3.37], "Si101": [8.49, 2.9, 3.86], "Si107": [8.74, 2.79, 8.8], "Si108": [11.97, 5.85, 5.62], "F111": [-1.42, 12.39, -2.54]}}, {"charge": "−1", "unpaired_electrons": 0, "lowest_of_the_charges_tried_at_fermi_levels": "above 1.27 eV", "formation_energy_in_hse06_ev": 0.07, "formation_energy_in_r2scan_ev": -1.03, "correction_included_in_hse06_ev": 0.05, "bonds_of_the_added_F": "Si at 1.84, La at 2.41, La at 3.01 Å", "other_minima": [{"uncorrected_energy_over_this_in_hse06_ev": 0.24, "unpaired_electrons": 0}], "unpaired_electrons_tried_in_either_method": [0], "starts": {"HSE06": 2, "r²SCAN": 16}, "largest_force_ev_per_angstrom": 0.042, "relaxed_positions_of_atoms_that_moved_over_0.15_angstrom": {"La7": [8.17, 5.49, 6.73], "La15": [5.92, 9.75, 6.4], "O24": [7.44, 1.81, 9.36], "O31": [7.12, 7.58, 5.54], "O35": [9.39, 1.8, 4.55], "O47": [8.92, 4.44, 4.46], "O49": [8.42, 2.93, 2.3], "O55": [9.02, 2.75, 7.17], "O63": [7.86, 4.21, 8.76], "O68": [9.57, 3.24, 10.16], "O74": [7.57, 11.22, 8.35], "O90": [9.7, 7.83, 4.84], "Si107": [8.75, 2.77, 8.8], "F111": [-1.39, 12.36, -2.51]}}]}